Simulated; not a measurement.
{"formula": "Ba3TeS2", "space_group": "P-3m1", "property": "electric field gradients and quadrupole couplings", "method": {"name": "r²SCAN+rVV10", "program": "dft", "known_error": "In our tests on 74 crystals, 83 quadrupole couplings of various elements lay typically 10% from the measured ones, and within 25% four times in five, though small ones can be far off."}, "notes": ["The gradients are for atoms at rest. Vzz is the tensor's principal value of largest size. A coupling is the size of eQVzz/h, for the isotope's tabulated quadrupole moment Q (Stone, IAEA, INDC(NDS)-0833, 2021). A site's number counts its element's sites in the structure's order.", "Spin–orbit coupling is left out, which can move the gradients at and beside Te. In our tests it moved some heavy elements' by next to nothing, and Bi's in Bi₂Se₃ by over half.", "The remaining notes are on the crystal's structure and ground state.", "The gap in r²SCAN+rVV10 is typically 20 to 30% too narrow, by our tests.", "With spin–orbit coupling a gap in r²SCAN+rVV10 is usually too narrow, so it needn't be nearer the real one than the gap without."], "values": {"sites": {"Ba1": {"Vzz_1e21_V_per_m2": 2.7, "asymmetry": 0.0, "isotope": "137Ba", "quadrupole_coupling_size_MHz": 15.4, "highest_NQR_line_MHz": 7.71}, "Ba2": {"Vzz_1e21_V_per_m2": -0.4, "asymmetry": 0.0, "isotope": "137Ba", "quadrupole_coupling_size_MHz": 2.28, "highest_NQR_line_MHz": 1.14}, "Te": {"Vzz_1e21_V_per_m2": 4.85, "asymmetry": 0.0}, "S": {"Vzz_1e21_V_per_m2": -0.49, "asymmetry": 0.0, "Vzz_axis": "along c", "isotope": "33S", "quadrupole_coupling_size_MHz": 0.818, "highest_NQR_line_MHz": 0.409}}}, "structure": {"cell": {"a": 4.654, "c": 11.467}, "sites": [["Ba", "1a", 0, 0, 0], ["Ba", "2d", "1/3", "2/3", 0.3124], ["Te", "1b", 0, 0, 0.5], ["S", "2d", "1/3", "2/3", 0.8436]], "relaxed_in": "r²SCAN+rVV10", "starting_structure": "a calculated one from the Open Quantum Materials Database"}, "ground_state": {"method": "r²SCAN+rVV10", "program": "dft", "energy_above_hull_meV_per_atom": 27, "magnetic_order": "none"}, "notes_on_the_results": {"notes": ["By Löwdin's projections, S's p orbital along the axis of Vzz holds 1.63 electrons, and the two across it 1.62 each on average. These counts move charge from anions to cations, so they compare only between sites with like neighbours, and to about 0.03 electron. In our tests an imbalance of under 0.2 electron followed the gradient poorly."]}, "run_times": {"this_property": ["r²SCAN+rVV10 single point with electric field gradients (6 atoms, 243 k-points): 10 s on 4 vCPUs (AMD EPYC).", "r²SCAN+rVV10 single point (6 atoms, 243 k-points): 13 s on 4 vCPUs (AMD EPYC).", "Together these used 92 vCPU-seconds."]}}